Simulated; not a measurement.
{"formula": "HgCd3Te4", "space_group": "P-43m", "property": "point defect", "of": {"defect": "interstitial H"}, "method": {"name": "DD-RSH-CAM supercell at one k-point, with the atoms held where r²SCAN+rVV10 left them after a search in PBEsol, and corrected for its size", "program": "VASP 6.6.1, with our DFT code for the band gap and the permittivities, and pydefect 0.10.1 for the correction", "known_error": "Hydrogen's levels were 0.13 eV from measured ones on average in eight semiconductors."}, "notes": ["Charges from +1 to −1 were calculated, in a supercell of 48 atoms whose images lie 11.3 Å apart. There, at one mean-value k-point, away from Γ, VASP relaxed ten defect structures with PBEsol, and then, with r²SCAN+rVV10, the best at each charge that the defect held. A relaxation stops, often at its first step in the second functional, once it is predicted to gain under 4 meV more in the first or 8 meV in the second, and that gain is counted. One that runs out of steps may have up to 50 meV left. The size correction (after Kumagai and Oba) uses a static permittivity of 13.2.", "Only its likeliest places were calculated, so a lower one may have been missed. Only the nearest neighbours are listed, so longer bonds may be left out.", "The remaining notes are on the crystal's structure and ground state.", "The ground state's two gaps alone don't show whether spin–orbit coupling has inverted the bands.", "Without spin–orbit coupling, a narrow gap in r²SCAN+rVV10 of a compound of Sb, Te, Hg or Tl can be too wide as well as too narrow.", "With spin–orbit coupling a gap in r²SCAN+rVV10 is usually too narrow, unless the bands are inverted, so it needn't be nearer the real one than the gap without."], "caution": "Some of these results are doubtful; see the notes after them.", "values": {"host_band_gap_eV": 1.44, "stable_charges": [1, -1], "further_charges_may_be_stable": true, "transition_levels": [{"charges": "+1/-1", "above_valence_band_eV": 1.35, "below_conduction_band_eV": 0.09}]}, "structure": {"cell": {"a": 6.519}, "sites": [["Hg", "1a", 0, 0, 0], ["Cd", "3c", 0, 0.5, 0.5], ["Te", "4e", 0.2506, 0.2506, 0.2506]], "relaxed_in": "r²SCAN+rVV10", "starting_structure": "an ordered model of a disordered alloy, made by putting other elements into a structure from the Materials Project or the Crystallography Open Database and relaxing it with the learned potential PET-OMat"}, "ground_state": {"method": "r²SCAN+rVV10", "program": "our DFT code", "energy_above_hull_meV_per_atom": 4, "magnetic_order": "none"}, "notes_on_the_results": {"notes": ["VASP then ran DD-RSH-CAM on three of the defect's structures and on the perfect cell, with the atoms held. Those are the states that were stable in r²SCAN or might become so, and the hybrid hasn't tested any other charge. The valence-band top is the perfect cell's highest level, moved by r²SCAN's step from its k-point to the true top, and the gap of 1.4 eV is DD-RSH-CAM's by our DFT code. These values leave out spin–orbit coupling, which narrows the ground state's gap by 0.26 eV. DD-RSH-CAM's share of exact exchange falls from 100% at short range to 11% at long range, which is the inverse of the crystal's electronic permittivity, and is half way between at 0.4 Å.", "As the Fermi level rises through the gap, the defect's charge goes from +1 to −1. (+1/−1) lies 1.35 eV above the valence-band top and 0.09 eV below the conduction-band bottom. It takes more than one electron at once, but there the charge 0 lies 0.08 eV higher by a hydrogen-like estimate, so near that a negative U isn't shown.", "Counting from the valence-band top, the study from r²SCAN+rVV10's energies, in HSE06's gap of 1.1 eV, has (+1/−1) at 1.08 eV. That puts (+1/−1) 0.04 eV below HSE06's conduction-band bottom.", "At a charge of +1, it has 1 Te at 1.68 Å. At a charge of −1, it has 2 Cd at 1.90 to 2.02 Å, and one Cd atom has moved 0.9 Å towards it.", "The level (+1/−1) lies so near the conduction-band bottom that the charge −1 may not be stable.", "Another form of this crystal is 1 meV per atom lower, so this one may be unstable to a distortion that this supercell can't hold."]}, "run_times": {"this_property": ["Our DFT code, r²SCAN DFPT permittivity and Born charges with their ground state (8 atoms, 128 k-points, 128-point k-mesh for the density and further k-points of its own for the field's response): 41 s on 16 vCPUs (AMD EPYC).", "Our DFT code, RPA@r²SCAN dielectric matrix at one q-point with its ground state (8 atoms, 4 k-points, 1,156 empty bands, 150 eV screening cutoff): 23 s on 16 vCPUs (AMD EPYC).", "Our DFT code, DD-RSH-CAM single point (8 atoms, 54 k-points): 31 s on 16 vCPUs (AMD EPYC).", "Our DFT code, r²SCAN single point, 2 runs (8 atoms): 6 s (32 k-points) and 10 s (128 k-points) on 4 vCPUs (AMD EPYC).", "Our DFT code, r²SCAN single point with band energies, 3 runs (8 atoms, 5×5×5 k-mesh): from 9 s (bands at 2 k-points) to 16 s (bands at 36 k-points) on 4 vCPUs (AMD EPYC), summing to 35 s.", "Our DFT code, HSE06 single point (8 atoms, 54 k-points): 28 s on 16 vCPUs (AMD EPYC).", "Our DFT code, r²SCAN DFPT Γ-point phonons, permittivity and Born charges with their ground state (8 atoms, 128 k-points, 128-point k-mesh for the density and further k-points of its own for the field's response): 70 s on 16 vCPUs (AMD EPYC).", "pydefect, finite-size charge corrections, 17 runs: 2 to 4 s each on 4 vCPUs (AMD EPYC), summing to 45 s.", "Its runs, timed or not, include those on the perfect crystal, and the semilocal search for the defect's structures."]}}